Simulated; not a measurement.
{"formula": "AgSeS", "space_group": "P2/m", "property": "band gap", "method": {"name": "HSE06, without phonons or spin–orbit coupling", "program": "dft", "known_error": "In our tests HSE06 closed several narrow gaps, of up to 0.3 eV, and an optical one of 0.75 eV. A zero can also be false where the real crystal has a lower symmetry."}, "notes": ["The calculation keeps the crystal's symmetry, so it could miss a gap that needs orbitals or charges to order, or atoms to pair."], "values": {"band_gap_eV": 0.0}, "structure": {"cell": {"a": 5.111, "b": 3.974, "c": 6.481, "beta": 90.75}, "sites": [["Ag", "1a", 0, 0, 0], ["Ag", "1h", 0.5, 0.5, 0.5], ["Se", "2m", 0.1768, 0, 0.611], ["S", "2n", 0.342, 0.5, 0.0918]], "relaxed_in": "r²SCAN", "starting_structure": "a calculated one from the Alexandria database"}, "ground_state": {"method": "r²SCAN", "program": "dft", "energy_above_hull_meV_per_atom": 15, "band_gap_eV": 0.0, "magnetic_order": "none"}, "run_times": {"this_property": ["HSE06 single point with band energies (6 atoms, 144 k-points, bands at 6 k-points): 3.6 min on 16 vCPUs (AMD EPYC).", "HSE06 single point (6 atoms, 144 k-points): 47 s on 16 vCPUs (AMD EPYC).", "Together these used 70 vCPU-minutes."]}}